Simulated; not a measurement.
{"title": "HF breaking the Si–N back bond of (*N)₂SiF₂, with a second HF as the proton's relay, on amorphous Si₃N₄ with 4.3 NH₂ and 4.3 NH per nm² (after 1 HF), at site 1", "sort": "cleavage of a back bond", "process": "chemical etching, by neutral molecules or atoms in a vacuum, with no ions, light or solvent", "equation": "(*N)₂SiF₂ + HF(g) + HF(g) → (*N)SiF₃ + *NH + HF(g)", "notation": "A star marks an atom that is bound to the rest of the solid, a dot a dangling bond, and (g) one molecule or atom in the gas.", "surface": "amorphous Si₃N₄ with 4.3 NH₂ and 4.3 NH per nm². On the reacting Si atom, F took the place of NH₂. The surface had already been through (*N)₃SiF + HF(g) → (*N)₂SiF₂ + *NH. Each earlier step gave the lowest such product that a search found, whatever its barrier. The values are those of this slab's site 1 alone, and a glass's other sites can differ widely, even with the same formula.", "molecules": ["HF, hydrogen fluoride"], "series": [{"series": "A molecule breaks one of a surface atom's bonds (the etchant: HF; the surface: amorphous Si₃N₄ with 4.3 NH₂ and 4.3 NH per nm²; the site: 1; the bond: to *N (a back bond); the atom's end groups: F₂; the atom's bonds to the solid: 2; the earlier steps: 1 × HF)", "what_changes": "the proton's relay", "here": "HF"}, {"series": "A molecule breaks one of a surface atom's bonds (the etchant: HF; the proton's relay: HF; the atom's end groups: F₂; the atom's bonds to the solid: 2; the earlier steps: 1 × HF; the kind of bond: one to the solid)", "what_changes": "the surface and its site, and where an atom has unlike bonds the one that breaks", "here": "amorphous Si₃N₄ with 4.3 NH₂ and 4.3 NH per nm²; site 1; (*N)₂SiF₂; bond to *N (a back bond)"}, {"series": "A molecule breaks one of a surface atom's bonds (the etchant: HF; the proton's relay: HF; the surface: amorphous Si₃N₄ with 4.3 NH₂ and 4.3 NH per nm²; the site: 1; the atom's end groups at first: F; the kind of bond: one to the solid; the earlier steps' gas: HF)", "what_changes": "the number of earlier steps on that atom", "here": "1, (*N)₂SiF₂, bond to *N (a back bond)"}], "method": {"slab": "The slab was cut from a glass that learned NEP potentials quenched from the melt, and that r²SCAN+rVV10 relaxed to zero stress. Its lower part is held, and the cut bonds there are capped with H. The learned PET-MAD-S 1.6 annealed both the glass and the slab's top, and r²SCAN+rVV10 then chose among several forms. For this record DFT relaxed all but the 39 held atoms of the slab's 105 (Si₃₁N₄₅H₂₇F₂), in a periodic cell of 10.73 by 10.87 Å at 87° (1.16 nm²) that is 25 Å high. The cell's sides and the held atoms' places were set beforehand, with our DFT code, another plane-wave PAW code.", "dft": "Plane-wave PAW DFT in VASP 6.6.1, with a cutoff of 500 eV, the Γ point alone, Gaussian smearing of 0.01 eV and a dipole correction. Each gas is one molecule in a box, at the same cutoff. The PAW datasets are VASP's F_GW_new, H_GW, N_GW_new and Si, whose projectors are applied in real space on slabs. Structures were converged on r²SCAN+rVV10's own forces, to 0.03 eV/Å unless a doubt says otherwise, by our optimiser, in which a learned potential only chooses the next point. Each energy is then a single point from a fresh start, with its total moment held at a whole number. Where a closed shell on a slab had orbitals that polarise easily, or a narrow gap, a start with opposed moments was tried too, and a triplet if that won, if the gap was narrow or, in r²SCAN+rVV10, if one atom had filled and empty levels close together. A molecule with a small gap was tried at other total moments. Other methods began from r²SCAN+rVV10's moments, and on a slab kept an open shell's total. The lowest state is given, and that search can miss a lower one. The values in HSE06-D3(BJ), rev-vdW-DF2 and RPBE are such single points on r²SCAN+rVV10's structures, and not those methods' own minima or saddles. RPBE has no dispersion term, so can put a state that dispersion binds, as it does a large adsorbed molecule, far too high. Short launches in RPBE start each run, seed its spins, and print the charges of r²SCAN+rVV10's orbitals, which they then hold still. Their energies and forces, of which VASP can warn, aren't used. HSE06's exact exchange is on VASP's coarser grid (PRECFOCK = Fast), which by an estimate puts about 1% of such cases off by 0.02 to 0.05 eV, or over 10% of a small value.", "search": "Paths were searched with the potential PET-MAD (PET-MAD-S 1.6, learned from r²SCAN without spin), with D3(BJ) added. From 2 choices of reacting atoms it relaxed 163 poses with the bonds half made, tried to climb from 13 of them to saddles, and drove the bonds from 16 other starts, and found 19 paths, repeats included. 4 of the lowest paths were then tried in DFT. The record gives one that runs downhill from the gas if there is one, and otherwise the lowest, preferring those without side reactions. Each saddle has a negative curvature in DFT, and was followed down on both sides. A lower path, or another reaction altogether, may exist. Any barrier between the gas and the path's start wasn't searched for in DFT. Beside those counts, a second search from 30 new starts, with another learned potential, offered DFT two further paths. The path that is given came from it. The lowest product was also sought by a second search, from new starts. Adsorbed forms were then sought again, by 350 relaxations on PET-MAD, this time also keeping those in which a proton passes to a base. Some began on the nearby NH₂ groups, which was only tried for hydrogen halides. DFT relaxed 3 of the new forms, which gave the adsorbed complex.", "zero_point_terms": "They are harmonic, from the vibrations of 11 atoms at and around the reacting bonds, with all the others held. DFT's are from central differences of 0.03 Å, which soften the turning of an X–H, so that a free H₂'s or HF's reads up to about 200i cm⁻¹. "}, "known_errors": ["Where 17 saddles from the same search were set against experiments, mostly for small molecules on silicon and metals, r²SCAN+rVV10's energy from the gas was off by 0.38 eV on average (70% of their mean size), and too low in 16. Against seven measured activation energies of eliminations from silanes, halodisilanes and germanes in the gas, r²SCAN+rVV10 with zero-point terms was off by 0.18 eV on average (8%), and missed our mark on the changes between like reactions (0.28 eV off, or about 100% of their mean size). On those molecules ωB97M-V (7%) and CCSD(T) (5%) met our marks. The highest step of one atom's removal didn't predict the measured activation energies of eight whole etches of Si and SiO₂, and missed our mark. Three of those, all by halogens or their atoms, had a stage for which no path to a stable product was found, and the other five were off by 0.8 eV on average (about 80%). These checks, and any counts of repeated searches, are from calculations in our DFT code, another code. The quickest 26 of 28 steps that were searched afresh in both codes had the same sort of outcome, though in one a search found only a part of the path. Their r²SCAN+rVV10 barriers and other energies differed by a mean 0.018 eV (under 2%), and by at most 0.05 eV but for two reaction energies (0.13 and 0.28 eV), whose searches probably found different products. The other 2 weren't compared.", "In a random 44 steps with a whole barrier, a harder search from another seed moved that by a mean 0.04 eV (3%), and lowered no highest saddle by over 0.05 eV, but in two it found only a barrier 0.3 or 0.5 eV (5 or 48%) higher. Of eight with a partial or stray path, it lowered one by 1.05 eV (75% of those barriers' mean). Of 11 with no barrier, it gave a saddle in one. ", "Energies are electronic ones, extrapolated to no smearing, with no zero-point, thermal or entropy terms and no spin–orbit coupling. They hold for this slab and coverage, and the slab's size wasn't varied for this case.", "A lower adsorbed form may still lie nearby. ", "A surface that earlier steps prepared may not be in its lowest form. "], "doubts": ["This is one patch of 1.2 nm² of one glass, whose sites differ from each other and from other patches'. Its top has tetrahedra that share an edge, which may be unusually reactive.", "Some of these results are doubtful; see the notes after them."], "reacting_bonds": {"mechanism_searched": "The reacting Si atom gains F, and the N atom from which it parts gains H. The proton goes by way of a second HF, which takes it and gives up one of its own.", "site_and_mechanism": "by a relay", "bonds_to_form": ["Si71–F106", "F108–H107", "N70–H109"], "bonds_to_break": ["F106–H107", "F108–H109", "Si71–N70"]}, "outcome": "Two saddles were found on the path.", "values": [{"quantity": "barrier", "definition": "The energy of saddle 1 less that of the adsorbed complex. It's the path's largest rise from a minimum to a later saddle. The path itself starts 0.45 eV above the latter, and no barrier between those two was calculated.", "eV": {"r²SCAN+rVV10": 1.21, "HSE06-D3(BJ)": 1.27, "rev-vdW-DF2": 1.17, "RPBE": 1.18}, "agreement": "The slab's 3 methods with dispersion span 0.10 eV, or 8% of r²SCAN+rVV10's value.", "zero_point_term_to_add_eV": {"r²SCAN+rVV10": -0.07}}, {"quantity": "saddle's energy from the gas", "definition": "The energy of saddle 1 less that of the reactants apart. It's negative where the saddle lies below the gas's level.", "eV": {"r²SCAN+rVV10": -0.45, "HSE06-D3(BJ)": -0.2, "rev-vdW-DF2": -0.38, "RPBE": 0.32}, "agreement": "The slab's 3 methods with dispersion agree on the sign, and span 0.25 eV, or 56% of r²SCAN+rVV10's value. RPBE, without dispersion, has the opposite sign to r²SCAN+rVV10.", "zero_point_term_to_add_eV": {"r²SCAN+rVV10": 0.14}}, {"quantity": "reverse barrier", "definition": "The energy of saddle 1 less that of the path's end. It's the largest such rise on the way back from the path's end.", "eV": {"r²SCAN+rVV10": 1.14, "HSE06-D3(BJ)": 1.18, "rev-vdW-DF2": 0.97, "RPBE": 1.09}, "agreement": "The slab's 3 methods with dispersion span 0.21 eV, or 18% of r²SCAN+rVV10's value.", "zero_point_term_to_add_eV": {"r²SCAN+rVV10": -0.05}}, {"quantity": "adsorption energy", "definition": "The energy of the adsorbed complex less that of the reactants apart. It's negative where the gas binds, and includes a proton's move to a base. Only places near the reacting sites were searched.", "eV": {"r²SCAN+rVV10": -1.67, "HSE06-D3(BJ)": -1.47, "rev-vdW-DF2": -1.55, "RPBE": -0.86}, "agreement": "The slab's 3 methods with dispersion agree on the sign, and span 0.20 eV, or 12% of r²SCAN+rVV10's value. RPBE, without dispersion, has the same sign as r²SCAN+rVV10.", "zero_point_term_to_add_eV": {"r²SCAN+rVV10": 0.21}}, {"quantity": "reaction energy", "definition": "The energy of the products apart less that of the reactants apart. It's negative where the step releases energy. The surface after was relaxed from this path's end, and may not be in its lowest form.", "eV": {"r²SCAN+rVV10": -1.07, "HSE06-D3(BJ)": -0.96, "rev-vdW-DF2": -0.92, "RPBE": -0.65}, "agreement": "The slab's 3 methods with dispersion agree on the sign, and span 0.15 eV, or 14% of r²SCAN+rVV10's value. RPBE, without dispersion, has the same sign as r²SCAN+rVV10.", "zero_point_term_to_add_eV": {"r²SCAN+rVV10": 0.1}}, {"quantity": "reaction energy to the lowest product found", "definition": "The same equation's energy, to the lowest product of a separate search over sites and conformers, which a learned potential proposed and DFT relaxed. No path to that product was calculated. This case's series take this value. Its route or site: by a relay. In it N66 is bonded to H109, Si63 and Si51; Si71 is bonded to F104, F103, F106 and N70; F106 is bonded to Si71; H109 is bonded to N66.", "eV": {"r²SCAN+rVV10": -1.49, "HSE06-D3(BJ)": -1.39, "rev-vdW-DF2": -1.33, "RPBE": -1.25}, "agreement": "The slab's 3 methods with dispersion agree on the sign, and span 0.16 eV, or 11% of r²SCAN+rVV10's value. RPBE, without dispersion, has the same sign as r²SCAN+rVV10."}, {"quantity": "reaction energy before anything leaves", "definition": "The energy of the path's end less that of the reactants apart.", "eV": {"r²SCAN+rVV10": -1.59, "HSE06-D3(BJ)": -1.38, "rev-vdW-DF2": -1.35, "RPBE": -0.77}, "agreement": "The slab's 3 methods with dispersion agree on the sign, and span 0.24 eV, or 15% of r²SCAN+rVV10's value. RPBE, without dispersion, has the same sign as r²SCAN+rVV10.", "zero_point_term_to_add_eV": {"r²SCAN+rVV10": 0.18}}, {"quantity": "desorption energy of what leaves", "definition": "The energy of the products apart less that of the path's end. It includes the surface's relaxation afterwards, and no barrier to it was searched for. In r²SCAN+rVV10 its surface after the step lies 0.42 eV above the lowest product found, so a better way to the gas may need up to that much less.", "eV": {"r²SCAN+rVV10": 0.52, "HSE06-D3(BJ)": 0.42, "rev-vdW-DF2": 0.43, "RPBE": 0.12}, "agreement": "The slab's 3 methods with dispersion agree on the sign, and span 0.10 eV, or 19% of r²SCAN+rVV10's value. RPBE, without dispersion, has the same sign as r²SCAN+rVV10.", "zero_point_term_to_add_eV": {"r²SCAN+rVV10": -0.08}}], "rate_constants": {"about": "log₁₀ of rates in s⁻¹ over one saddle at one site, by harmonic transition-state theory. Each takes its method's energies, and r²SCAN+rVV10's quantum vibrations of the atoms that the zero-point terms cover, with those under 50 cm⁻¹ raised to that. The spread is that of the methods with dispersion. It isn't the whole error, since tunnelling, other paths, anharmonic motion and the other atoms' entropy are left out. None is given where a barrier is too low for the theory, or from a molecule that the method binds by under 3kT. They haven't been checked against measurements, and aren't rates of growth or etching.", "tables": [{"of": "From the adsorbed complex over saddle 1. ", "rates": [{"celsius": 25, "log10_per_second": {"r²SCAN+rVV10": -6.8, "HSE06-D3(BJ)": -7.7, "rev-vdW-DF2": -6.1, "RPBE": -6.3}, "spread_in_decades": 1.6}, {"celsius": 250, "log10_per_second": {"r²SCAN+rVV10": 1.6, "HSE06-D3(BJ)": 1.0, "rev-vdW-DF2": 1.9, "RPBE": 1.9}, "spread_in_decades": 0.9}, {"celsius": 600, "log10_per_second": {"r²SCAN+rVV10": 6.0, "HSE06-D3(BJ)": 5.7, "rev-vdW-DF2": 6.2, "RPBE": 6.2}, "spread_in_decades": 0.5}]}, {"of": "Backwards from the path's end over saddle 1. The molecule can desorb instead, so this doesn't rank gases by how readily they react. ", "rates": [{"celsius": 25, "log10_per_second": {"r²SCAN+rVV10": -6.1, "HSE06-D3(BJ)": -6.8, "rev-vdW-DF2": -3.2, "RPBE": null}, "spread_in_decades": 3.6}, {"celsius": 250, "log10_per_second": {"r²SCAN+rVV10": 1.6, "HSE06-D3(BJ)": 1.3, "rev-vdW-DF2": 3.3, "RPBE": null}, "spread_in_decades": 2.0}, {"celsius": 600, "log10_per_second": {"r²SCAN+rVV10": 5.7, "HSE06-D3(BJ)": 5.5, "rev-vdW-DF2": 6.7, "RPBE": null}, "spread_in_decades": 1.2}]}]}, "notes": ["In the adsorbed complex a proton is already shared or has passed to a base, and no other bond has changed. That is the lowest state found before the highest saddle."], "states": {"about": "All of these are r²SCAN+rVV10's, unless a key names another method. An atom's number is its place in the cell, and a bonded neighbour is any atom within about 1.3 times the sum of the covalent radii, which at a saddle can be a mere contact. Energies count from the surface before the step, with any arriving gas far away. An imaginary wavenumber is from DFT's curvature along a direction that the optimiser's model gave, so its size is roughly a lower limit. Stiff vibrations are the harmonic ones above 1300 cm⁻¹, of the atoms around the reacting bonds alone. A slab's gap and edges are those of the whole thin slab at its k-points, surface states and underside included, so they aren't the material's own. Where a molecule has no bound empty level, its LUMO is a state of its box. The dipole is the whole cell's, and is positive where its positive end is on top. Bader's charges are from VASP's smooth valence density, in basins that critic2 found, and in tests lay up to 0.23 e from those of our DFT code (about 6% of Si's, and 10% of H's). ", "in_order": [{"state": "the surface before the step", "is": "a minimum", "lengths_Å": {"Si71–N70": 1.71}, "bonded_neighbours_Å": {"N70": "Si71 1.71, Si69 1.74, Si60 1.78", "Si71": "F104 1.59, F103 1.60, N70 1.71, N66 1.73"}, "bader_charges_e": {"N70": -2.31, "Si71": 3.19}, "gap_eV": {"r²SCAN+rVV10": 3.9, "HSE06-D3(BJ)": 4.6}, "band_edges_from_the_vacuum_eV": {"r²SCAN+rVV10": {"highest_filled": -5.0, "lowest_empty": -1.09}, "HSE06-D3(BJ)": {"highest_filled": -5.65, "lowest_empty": -1.05}}, "dipole_e_Å": 0.17}, {"state": "the first arriving gas", "is": "a molecule of HF", "lengths_Å": {"F106–H107": 0.92}, "stiff_vibrations_per_cm": [4055], "bonded_neighbours_Å": {"F106": "H107 0.92", "H107": "F106 0.92"}, "bader_charges_e": {"F106": -0.77, "H107": 0.77}, "homo_lumo_gap_eV": {"r²SCAN+rVV10": 9.72, "HSE06-D3(BJ)": 10.73}}, {"state": "the second arriving gas", "is": "a molecule of HF", "lengths_Å": {"F108–H109": 0.92}, "stiff_vibrations_per_cm": [4055], "bonded_neighbours_Å": {"F108": "H109 0.92", "H109": "F108 0.92"}, "bader_charges_e": {"F108": -0.77, "H109": 0.77}, "homo_lumo_gap_eV": {"r²SCAN+rVV10": 9.72, "HSE06-D3(BJ)": 10.73}}, {"state": "the adsorbed complex", "is": "a minimum off the path, the lowest that was found before the step's heavy atoms react, which may lie at another site", "energy_eV": -1.67, "lengths_Å": {"F108–H107": 3.69, "F106–H107": 2.95, "F108–H109": 1.0, "H107–N91": 1.03, "F106–H92": 1.45}, "stiff_vibrations_per_cm": [2657, 3250], "bonded_neighbours_Å": {"N91": "H93 1.02, H107 1.03, H92 1.08, Si61 1.84", "H92": "N91 1.08", "F106": "none", "H107": "N91 1.03", "F108": "H109 1.00", "H109": "F108 1.00"}, "bader_charges_e": {"N91": -1.57, "H92": 0.59, "F106": -0.8, "H107": 0.53, "F108": -0.83, "H109": 0.77, "sum over the atoms from the gas": -0.34}, "gap_eV": {"r²SCAN+rVV10": 4.0, "HSE06-D3(BJ)": 4.89}, "dipole_e_Å": -0.3, "other_bonds_since_the_reactants": "N91–H107 formed"}, {"state": "the path's start", "is": "a minimum", "energy_eV": -1.22, "lengths_Å": {"Si71–F106": 5.68, "F108–H107": 1.56, "N70–H109": 1.53, "F106–H107": 0.95, "F108–H109": 1.01, "Si71–N70": 1.75}}, {"state": "saddle 1", "is": "a saddle", "energy_eV": -0.45, "lengths_Å": {"Si71–F106": 2.16, "F108–H107": 1.15, "N70–H109": 1.06, "F106–H107": 1.14, "F108–H109": 1.56, "Si71–N70": 1.84}, "angles_deg": {"H107–F106–Si71": 110, "N70–Si71–F106": 78, "F106–H107–F108": 162, "H109–F108–H107": 72, "F108–H109–N70": 174, "Si71–N70–H109": 103}, "imaginary_wavenumber_per_cm": 243, "stiff_vibrations_per_cm": [1401, 1575, 2800], "bonded_neighbours_Å": {"N70": "H109 1.06, Si69 1.83, Si71 1.84, Si60 1.86", "Si71": "F104 1.58, F103 1.60, F106 2.16, N66 1.77, N70 1.84", "F106": "H107 1.14, Si71 2.16", "H107": "F106 1.14, F108 1.15", "F108": "H107 1.15", "H109": "N70 1.06"}, "bader_charges_e": {"N70": -2.12, "Si71": 3.19, "F106": -0.8, "H107": 0.73, "F108": -0.8, "H109": 0.56}, "gap_eV": {"r²SCAN+rVV10": 4.16, "HSE06-D3(BJ)": 5.02}, "dipole_e_Å": -0.4}, {"state": "intermediate 1", "is": "a minimum", "energy_eV": -0.7, "lengths_Å": {"Si71–F106": 1.74, "F108–H107": 0.96, "N70–H109": 1.03, "F106–H107": 1.57, "F108–H109": 2.08, "Si71–N70": 1.93}}, {"state": "saddle 2", "is": "a saddle", "energy_eV": -0.68, "lengths_Å": {"Si71–F106": 1.73, "F108–H107": 0.95, "N70–H109": 1.02, "F106–H107": 1.59, "F108–H109": 2.44, "Si71–N70": 2.02}, "angles_deg": {"H107–F106–Si71": 120, "N70–Si71–F106": 78, "F106–H107–F108": 161, "H109–F108–H107": 58, "F108–H109–N70": 128, "Si71–N70–H109": 97}, "stiff_vibrations_per_cm": [3410, 3427], "bonded_neighbours_Å": {"N70": "H109 1.02, Si69 1.82, Si60 1.84, Si71 2.02", "Si71": "F104 1.59, F103 1.65, F106 1.73, N66 1.80, N70 2.02", "F106": "Si71 1.73", "H107": "F108 0.95", "F108": "H107 0.95", "H109": "N70 1.02"}, "bader_charges_e": {"N70": -2.01, "Si71": 3.2, "F106": -0.84, "H107": 0.79, "F108": -0.82, "H109": 0.47}, "gap_eV": {"r²SCAN+rVV10": 3.87, "HSE06-D3(BJ)": 4.7}, "dipole_e_Å": -0.05}, {"state": "the path's end", "is": "a minimum", "energy_eV": -1.59, "lengths_Å": {"Si71–F106": 1.67, "F108–H107": 0.94, "N70–H109": 1.01, "F106–H107": 1.65, "F108–H109": 2.53, "Si71–N70": 3.7}, "stiff_vibrations_per_cm": [3598, 3623], "bonded_neighbours_Å": {"N70": "H109 1.01, Si69 1.69, Si60 1.74", "Si71": "F104 1.61, F103 1.62, F106 1.67, N66 1.73, N97 2.01", "F106": "Si71 1.67", "H107": "F108 0.94", "F108": "H107 0.94", "H109": "N70 1.01"}, "bader_charges_e": {"N70": -2.01, "Si71": 3.23, "F106": -0.86, "H107": 0.8, "F108": -0.82, "H109": 0.48}, "gap_eV": {"r²SCAN+rVV10": 3.97, "HSE06-D3(BJ)": 4.68}, "dipole_e_Å": 0.06, "other_bonds_since_the_reactants": "Si71–N97 formed"}, {"state": "the surface after the step", "is": "a minimum", "lengths_Å": {"Si71–F106": 1.64, "N70–H109": 1.01, "Si71–N70": 3.72}, "stiff_vibrations_per_cm": [3609], "bonded_neighbours_Å": {"N70": "H109 1.01, Si69 1.69, Si60 1.73", "Si71": "F104 1.61, F103 1.62, F106 1.64, N66 1.74, N97 2.04", "F106": "Si71 1.64", "H109": "N70 1.01"}, "bader_charges_e": {"N70": -2.05, "Si71": 3.23, "F106": -0.85, "H109": 0.52}, "gap_eV": {"r²SCAN+rVV10": 3.91, "HSE06-D3(BJ)": 4.61}, "band_edges_from_the_vacuum_eV": {"r²SCAN+rVV10": {"highest_filled": -5.07, "lowest_empty": -1.16}, "HSE06-D3(BJ)": {"highest_filled": -5.73, "lowest_empty": -1.12}}, "dipole_e_Å": 0.11, "other_bonds_since_the_reactants": "Si71–N97 formed"}, {"state": "the leaving gas", "is": "a molecule of HF", "lengths_Å": {"F108–H107": 0.92}, "stiff_vibrations_per_cm": [4049], "bonded_neighbours_Å": {"H107": "F108 0.92", "F108": "H107 0.92"}, "bader_charges_e": {"H107": 0.77, "F108": -0.77}, "homo_lumo_gap_eV": {"r²SCAN+rVV10": 9.72, "HSE06-D3(BJ)": 10.73}}]}, "structures": {"about": "Positions in Å of the reacting groups and the atoms that hold them, with the vacuum along +z. The minima and saddles are r²SCAN+rVV10's. The slab is periodic in its plane, so two bonded atoms may be printed a cell apart.", "the path's start": "Si60 4.53 10.66 12.19; N66 2.92 13.51 12.63; Si69 2.21 9.41 12.85; N70 3.25 10.71 13.47; Si71 2.81 12.35 13.89; N97 1.90 15.59 14.05; F103 3.88 12.75 15.01; F104 1.43 12.35 14.66; F106 4.30 7.00 15.05; H107 4.26 7.94 15.22; F108 4.24 9.48 15.45; H109 3.85 10.04 14.70", "saddle 1": "Si60 4.58 10.66 12.11; N66 2.89 13.46 12.64; Si69 2.20 9.40 12.82; N70 3.29 10.72 13.45; Si71 2.84 12.40 14.06; N97 1.91 15.60 14.04; F103 4.05 13.03 14.89; F104 1.37 12.61 14.60; F106 2.84 11.24 15.89; H107 3.72 10.52 15.89; F108 4.55 9.80 15.55; H109 3.78 10.29 14.28", "saddle 2": "Si60 4.58 10.66 12.15; N66 2.88 13.44 12.63; Si69 2.21 9.42 12.79; N70 3.28 10.72 13.46; Si71 3.00 12.58 14.20; N97 1.87 15.61 14.02; F103 3.92 13.81 14.83; F104 1.50 12.60 14.73; F106 3.60 11.73 15.58; H107 5.08 11.16 15.58; F108 5.86 10.68 15.31; H109 3.67 10.30 14.30", "the path's end": "Si60 4.48 10.65 12.26; N66 2.99 13.78 12.73; Si69 2.19 9.32 12.90; N70 3.23 10.53 13.47; Si71 3.12 14.10 14.43; N97 2.05 15.73 13.95; F103 4.22 15.13 15.01; F104 1.91 13.66 15.39; F106 4.07 12.81 14.90; H107 5.23 11.66 15.11; F108 5.80 10.91 15.18; H109 3.39 10.63 14.46"}, "notes_on_the_results": {"doubts": ["The path's start lies 0.45 eV above the adsorbed complex. No path up to it was converged, so a higher saddle may lie there."]}, "run_times": ["r²SCAN+rVV10 relaxation in VASP, with the learned potential PET-MAD choosing the steps (103 atoms): 862 s on 16 vCPUs (AMD EPYC).", "r²SCAN+rVV10 single point in VASP, after a rough start in RPBE, 24 runs (103 to 109 atoms): 156 to 362 s each on 32 vCPUs (AMD EPYC, Intel Xeon).", "search for the lowest product with the learned potential PET-MAD and D3(BJ), 3 runs (105 to 109 atoms): 400 to 853 s each on 16 vCPUs (AMD EPYC).", "r²SCAN+rVV10 relaxation in VASP, with the learned potential PET-MAD choosing the steps, 19 runs (103 to 109 atoms): 160 to 998 s each on 32 vCPUs (AMD EPYC, Intel Xeon).", "r²SCAN+rVV10 relaxation of a molecule in VASP, with the learned potential PET-MAD choosing the steps, 2 runs (2 atoms): 75 to 112 s each on 8 vCPUs (AMD EPYC).", "r²SCAN+rVV10 single point of a molecule in VASP, after a rough start in RPBE, 2 runs (2 atoms): 94 to 98 s each on 8 vCPUs (AMD EPYC).", "relaxations with the learned potential PET-MAD and D3(BJ) (105 atoms): 538 s on 8 vCPUs (AMD EPYC).", "search for the step's paths with the learned potential PET-MAD and D3(BJ) (109 atoms): 5,786 s on 16 vCPUs (AMD EPYC).", "starts for a second search with the learned potential PET-MAD and D3(BJ) (109 atoms): 320 s on 8 vCPUs (AMD EPYC).", "searches for saddles and their ends with a learned potential, and not DFT (109 atoms): 190 s on one shared H100.", "single points on a second search's paths with the learned potential PET-MAD and D3(BJ) (109 atoms): 405 s on 4 vCPUs (AMD EPYC).", "r²SCAN+rVV10 search for saddles and their ends in VASP, with the learned potential PET-MAD choosing the steps (109 atoms): 5,623 s on 32 vCPUs (AMD EPYC).", "first guesses at the step's saddles with the learned potential PET-MAD and D3(BJ) (107 atoms): 329 s on 16 vCPUs (AMD EPYC).", "relaxations with a learned potential, and not DFT (107 atoms): 31 s on one shared H100.", "checks of the proposed structures with the learned potential PET-MAD and D3(BJ) (107 atoms): 34 s on 8 vCPUs (AMD EPYC).", "rev-vdW-DF2 single point in VASP, after a rough start in RPBE, 8 runs (105 to 109 atoms): 104 to 182 s each on 16 vCPUs (AMD EPYC, Intel Xeon).", "RPBE single point in VASP, after a rough start in RPBE, 8 runs (105 to 109 atoms): 85 to 134 s each on 16 vCPUs (AMD EPYC, Intel Xeon).", "HSE06-D3(BJ) single point in VASP, after a rough start in RPBE, 8 runs (105 to 109 atoms): 151 to 579 s each on 32 vCPUs (AMD EPYC, Intel Xeon).", "rev-vdW-DF2 single point of a molecule in VASP, after a rough start in RPBE, 2 runs (2 atoms): 32 to 34 s each on 8 vCPUs (AMD EPYC).", "RPBE single point of a molecule in VASP, after a rough start in RPBE, 2 runs (2 atoms): 16 to 20 s each on 8 vCPUs (AMD EPYC).", "HSE06-D3(BJ) single point of a molecule in VASP, after a rough start in RPBE, 2 runs (2 atoms): 27 to 30 s each on 8 vCPUs (AMD EPYC).", "r²SCAN+rVV10 force constants by finite differences in VASP, 7 runs (105 to 109 atoms): 2,090 to 3,984 s each on 32 vCPUs (AMD EPYC, Intel Xeon).", "r²SCAN+rVV10 force constants by finite differences in VASP, 2 runs (2 atoms): 260 to 263 s each on 8 vCPUs (AMD EPYC).", "search for adsorbed complexes with the learned potential PET-MAD and D3(BJ), 3 runs (109 atoms): 688 to 1,075 s each on 16 vCPUs (AMD EPYC, Intel Xeon)."]}